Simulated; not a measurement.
{"formula": "ScZrPd6", "space_group": "P4/mmm", "property": "electric field gradients and quadrupole couplings", "method": {"name": "r²SCAN", "program": "our DFT code", "known_error": "In our tests on 74 crystals, 83 quadrupole couplings of various elements lay typically 10% from the measured ones, and within 25% four times in five, though small ones can be far off."}, "notes": ["The gradients are for atoms at rest. Vzz is the tensor's principal value of largest size. A coupling is the size of eQVzz/h, for the isotope's tabulated quadrupole moment Q (Stone, IAEA, INDC(NDS)-0833, 2021). A site's number counts its element's sites in the structure's order."], "caution": "Some of these results are doubtful; see the notes after them.", "structure": {"cell": {"a": 3.983, "c": 7.976}, "sites": [["Sc", "1a", 0, 0, 0], ["Zr", "1b", 0, 0, 0.5], ["Pd", "1c", 0.5, 0.5, 0], ["Pd", "1d", 0.5, 0.5, 0.5], ["Pd", "4i", 0, 0.5, 0.2506]], "relaxed_in": "r²SCAN", "starting_structure": "a calculated one from the Alexandria database"}, "values": {"sites": {"Sc": {"Vzz_1e21_V_per_m2": 0.21, "asymmetry": 0.0, "Vzz_axis": "along c", "isotope": "45Sc", "quadrupole_coupling_size_MHz": 1.11, "highest_NQR_line_MHz": 0.237}, "Zr": {"Vzz_1e21_V_per_m2": null}, "Pd1": {"Vzz_1e21_V_per_m2": -8.25, "asymmetry": 0.0, "isotope": "105Pd", "quadrupole_coupling_size_MHz": 132, "highest_NQR_line_MHz": 39.5}, "Pd2": {"Vzz_1e21_V_per_m2": -10.3, "asymmetry": 0.0, "isotope": "105Pd", "quadrupole_coupling_size_MHz": 165, "highest_NQR_line_MHz": 49.5}, "Pd3": {"Vzz_1e21_V_per_m2": -9.38, "asymmetry": 0.0, "isotope": "105Pd", "quadrupole_coupling_size_MHz": 150, "highest_NQR_line_MHz": 44.9}}}, "ground_state": {"method": "r²SCAN", "program": "our DFT code", "energy_above_hull_meV_per_atom": 0, "magnetic_order": "none"}, "notes_on_the_results": {"notes": ["In 10²¹ V/m², Vzz comes out as −0.29 (asymmetry 0.00) at Zr. That isn't given as a value, since it changes much with the k-points.", "At Sc, a coarser mesh of k-points changes the gradient by 13%.", "The gradient at Pd1, Pd2 and Pd3 is what is left of large parts that cancel. In our repeats of gradients over 0.3 × 10²¹ V/m² that passed our other checks, our DFT code's and VASP's sizes differed by over a quarter at 3 of 36 sites of Pd and 12 of 55 of Pt.", "At Pd1, Pd2 and Pd3, a coarser mesh of k-points may change the gradient by up to a quarter, or by 0.04 × 10²¹ V/m² where it is small."]}, "run_times": {"this_property": ["Our DFT code, r²SCAN single point with electric field gradients (8 atoms, 3,150 k-points): 14 s on 16 vCPUs (AMD EPYC).", "Our DFT code, r²SCAN single point with electric field gradients (8 atoms, 1,440 k-points): 30 s on 4 vCPUs (AMD EPYC).", "Together these used 5.7 vCPU-minutes."]}}